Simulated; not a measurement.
{"formula": "La3Zn2Ga3", "space_group": "Cmcm", "property": "orbital make-up of the electronic states", "method": {"name": "r²SCAN, with Löwdin's projections of the states", "program": "our DFT code", "known_error": "In our tests on 61 crystals, our DFT code and VASP agreed within 0.05 eV on a centre and 1 point on a share nine times in ten, but another choice of orbitals often changes a share by 10 to 60% of itself, and typically moves a centre by 0.1 eV, or by 0.3 for an early metal's d and 0.7 for a metal's p."}, "notes": ["Our DFT code projects the states on free atoms' orbitals, made orthogonal by Löwdin's method, and our own script averages over energy, so counts and shares are approximate.", "A shell's centre is the mean energy of the middle 80% of its filled states, over all its element's atoms, and its marks are the means around their 10% and 90% points. Its count includes its share of the bonds, so a formally empty shell has one too.", "In our tests against measurement (in arXiv:1505.05245 and arXiv:2007.11150), r²SCAN put the d states of Zn and Cd 1.6 to 3.2 eV too high.", "Energies are from the Fermi level, and states are counted down to −12 eV, or −17 for La 5d, Zn 3d, Ga 4s and Ga 4p. A shell may have gaps between its marks, so its centre is a mean and needn't be a level. Weight in a distant band can pull a mark far out, and the centre too.", "Densities of states are of both spins, and are converged to about 5%, except beside narrow peaks and in dips. Those at the Fermi level are averaged over about 0.1 eV, so beside a steep edge they take in its tail.", "The rest of the states lies in shells that aren't named, such as most elements' outer s, or in no orbital, as between the atoms. Most metals' empty p shells aren't projected on, so their neighbours' counts and shares take in part of that weight.", "The d shell of La is wide enough to take in part of the neighbours' states, so its weight in the filled states and at the Fermi level can be too high.", "The f shell of La is empty in the free atom, so its count is mixed in from other states, and its weight in the filled states and at the Fermi level depends much on the projection."], "structure": {"cell": {"a": 4.639, "b": 10.796, "c": 15.224}, "sites": [["La", "4c", 0, 0.1128, 0.25], ["La", "8f", 0, 0.3905, 0.1051], ["Zn", "8f", 0, 0.3055, 0.5982], ["Ga", "4c", 0, 0.816, 0.25], ["Ga", "8f", 0, 0.1096, 0.0367]], "relaxed_in": "r²SCAN", "starting_structure": "a guess, made by putting other elements into a known structure and scaling its cell"}, "values": {"filled_shells": {"La 5d": {"electrons_per_atom": 2.2, "centre_eV": -2.04, "lower_mark_eV": -6.2, "upper_mark_eV": -0.4}, "La 4f": {"electrons_per_atom": 0.2, "centre_eV": -1.26, "lower_mark_eV": -4.4, "upper_mark_eV": -0.3}, "Zn 3d": {"electrons_per_atom": 9.9, "centre_eV": -7.39, "lower_mark_eV": -7.6, "upper_mark_eV": -7.2}, "Ga 4s": {"electrons_per_atom": 1.2, "centre_eV": -6.21, "lower_mark_eV": -8.0, "upper_mark_eV": -3.0}, "Ga 4p": {"electrons_per_atom": 2.5, "centre_eV": -1.85, "lower_mark_eV": -5.2, "upper_mark_eV": -0.5}}, "states_at_the_fermi_level_per_eV_per_atom": 0.26, "mean_states_per_eV_per_atom_in_ranges_from_the_fermi_level": {"−1.5 to 0 eV": 0.68, "−0.3 to 0 eV": 0.31, "0 to 0.3 eV": 0.56, "0 to 1.5 eV": 0.69}, "shares_at_the_fermi_level_percent": {"La 5d": 65, "Ga 4p": 18, "La 4f": 6, "Ga 4s": 1, "Zn 3d": 1, "the rest": 9}, "states_at_the_fermi_level_per_eV_per_atom_of_its_element": {"La 5d": 0.45, "La 4f": 0.042, "Zn 3d": 0.007, "Ga 4s": 0.009, "Ga 4p": 0.12}}, "ground_state": {"method": "r²SCAN", "program": "our DFT code", "energy_above_hull_meV_per_atom": 17, "magnetic_order": "none"}, "notes_on_the_results": {"notes": ["Within 1.5 eV of the Fermi level the density of states, per eV and atom and averaged over about 0.1 eV, is highest (1.07) at the upper end of that range. Within 1.5 eV of the Fermi level it is lowest (0.24) at −0.05 eV."]}, "run_times": {"this_property": ["Our DFT code, r²SCAN single point with density of states (16 atoms, 192 k-points, 1,280-point k-mesh for the density of states): 1.7 min on 16 vCPUs (Intel Xeon)."]}}